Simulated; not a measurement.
{"material": "amorphous SiO₂/largely crystalline HfO₂ with an oxide layer of 75% U and 25% Te", "family": "dipole layers between amorphous silica and largely crystalline hafnia", "design": {"dopant": "Te", "codopant": "U", "share": 75}, "added_cations_1e14_per_cm2": {"Te": 1.81, "U": 5.44}, "method": "Learned potentials made this structure. NEP89 quenched the two films, and PET-MAD relaxed them, and then, with every mass set to 25 u, melted the middle of the stack at 5000 K, held it at 3200 K for 4.5 ps, cooled it to 1400 K in 9 ps and then to 100 K, and relaxed it. r²SCAN at 500 eV (PAW, Γ point, dipole correction) then relaxed it for up to 12 steps, towards 0.12 eV/Å. Atoms tagged 0 stayed where the potentials put them, and those tagged 2 moved as one body. The undoped stacks' and crystalline oxides' values were calculated beforehand in the DFT code, with the same PAW files. A threshold shift is the vacuum step of a blank, which is the same stack with a layer of HfO₂, less this stack's.", "check_against_measurements": "This method missed its check: for six elements, differences between mean shifts were 0.32 V off, where 0.25 was allowed and predicting no change gives 0.44. That supports a large change's direction, and not its size. The other quantities are unchecked. No measured shift was compared for Te. No measured shift was compared for U.", "limits": "There is no silicon channel, gate metal or fixed charge, and the layer was put at the interface by hand. The potentials have no explicit long-range electrostatics. PET-MAD's energies favour large dipoles more than r²SCAN's do, so it probably exaggerates differences between layers. The slab's free faces can set its gap. The melt's height is fixed by an assumed volume for each oxide, which the added thickness mostly repeats.", "note": "This is one small glass. Its step scatters from glass to glass by 0.6 to 1.2 V, depending on the layer, so only the mean of many is a prediction. A state's shares are as the DFT code divides it among the atoms, and another division would give other shares.", "zero_of_the_shifts": "The blank only adds HfO₂ to HfO₂, which should shift nothing, yet its vacuum step lies 0.26 ± 0.05 V from that of the stack with no layer, for an unknown cause. So the zero of these shifts is unsure by about that much, and those from the blank were mostly more negative than the measured ones.", "threshold_shift_of_all_cells_V": {"mean": -0.305, "standard_error": 0.071, "cells": 121, "mean_from_the_stack_with_no_layer": -0.029}, "r2SCAN": {"vacuum_step_hafnia_less_silica_eV": -1.062, "slab_gap_eV": 1.607, "highest_filled_state_shares": {"O": 0.77, "Si": 0.0, "Hf": 0.03, "Te": 0.15, "U": 0.04}, "lowest_empty_state_shares": {"O": 0.13, "Si": 0.0, "Hf": 0.0, "Te": 0.0, "U": 0.87}, "threshold_shift_V": -0.498, "largest_force_left_eV_per_angstrom": 0.144, "dopants": {"Te": {"effective_coordination_number": 3.37, "oxygen_bond_angstrom": 1.937, "share_of_its_oxygens_on_Si": 0.57, "share_of_its_oxygens_on_Hf": 0.43}, "U": {"effective_coordination_number": 4.28, "oxygen_bond_angstrom": 1.986, "share_of_its_oxygens_on_Si": 0.08, "share_of_its_oxygens_on_Hf": 0.5}}, "Si_O_Si_bridges": 42, "oxygens_on_one_Si": 12, "O_O_bonds": 0}, "structure_from_the_learned_potentials": {"cell_angstrom": [10.5, 10.5, 31.0], "elements": "O O Si O O O O Si Si O O Si O O O Si O O Si Si Si O O Si O O O Si O O Si Si O O O O O Si Si O O O Si Si O O Si O O Si O O O O O O O O O Si O Si Si O O O O Si Si O O Si O Hf O Hf O Hf Hf O O Hf Hf O O O O Hf O O O O O O O Hf O Hf O Hf O Hf O O Hf O O Hf O O O Hf O Hf O O O O O Hf O O O Hf O O O O Hf Hf O Hf Hf Hf O O O Hf O O O O O Hf O O O O O O O Te O O Te O O U O O O O O O O O U U O U U O O U", "tags": "011101000101001110010010000011001100010010101110111010100001101011110111112211121121222211222112111112122111222222221111121112121221121222211222111111111111111111111111111111", "positions_angstrom": [[2.293, 9.936, 7.475], [7.724, 0.517, 10.374], [2.865, 5.62, 12.695], [4.935, 2.124, 15.226], [10.026, 10.475, 7.68], [4.923, 6.399, 10.669], [7.614, 9.796, 6.371], [3.198, 8.731, 6.88], [0.568, 2.601, 8.948], [6.062, 3.152, 12.905], [9.346, 1.275, 5.583], [3.717, 1.166, 11.291], [1.461, 1.271, 8.956], [9.196, 4.045, 5.714], [6.471, 0.66, 14.063], [6.42, 6.024, 10.071], [6.889, 4.573, 10.713], [6.15, 9.936, 8.527], [1.002, 10.329, 8.374], [7.323, 3.773, 12.103], [3.392, 6.002, 7.757], [3.493, 7.612, 8.033], [8.121, 4.81, 13.052], [0.441, 7.893, 6.08], [5.853, 1.203, 6.565], [0.282, 7.858, 7.722], [1.754, 5.787, 7.823], [6.083, 5.442, 7.022], [9.349, 7.062, 12.452], [4.989, 0.303, 10.7], [0.398, 6.431, 8.532], [9.341, 2.633, 6.504], [7.15, 7.291, 10.773], [3.596, 2.476, 10.335], [2.081, 8.043, 5.808], [0.166, 2.857, 7.406], [4.703, 9.292, 6.399], [3.046, 3.964, 9.973], [6.062, 10.117, 6.91], [10.09, 9.16, 5.499], [1.481, 5.057, 16.31], [6.029, 2.026, 9.026], [9.257, 2.807, 17.078], [9.2, 10.286, 6.275], [0.841, 9.46, 9.714], [1.471, 3.783, 9.558], [0.922, 10.041, 11.222], [9.614, 5.577, 7.936], [10.132, 0.494, 11.557], [5.449, 1.839, 13.688], [9.708, 2.341, 9.768], [6.267, 6.156, 8.465], [0.265, 2.201, 16.97], [4.55, 5.86, 6.555], [2.352, 0.287, 11.427], [10.116, 6.56, 5.568], [7.469, 5.895, 6.249], [5.995, 3.833, 7.026], [8.076, 2.392, 7.483], [6.243, 0.558, 9.7], [2.162, 8.585, 17.761], [9.087, 5.544, 6.36], [8.975, 1.441, 10.895], [3.85, 4.76, 8.726], [0.785, 8.661, 12.064], [1.334, 6.169, 12.539], [3.101, 4.793, 11.325], [0.321, 7.118, 11.739], [6.465, 2.39, 7.508], [8.337, 2.541, 11.873], [0.326, 6.672, 10.138], [8.179, 6.379, 13.382], [0.947, 4.728, 19.909], [8.224, 0.638, 21.43], [4.682, 0.624, 23.492], [8.174, 1.885, 25.07], [2.874, 4.578, 21.711], [1.058, 6.157, 21.343], [1.18, 0.864, 21.344], [6.42, 3.036, 25.499], [6.564, 4.887, 17.525], [6.469, 8.82, 19.072], [9.92, 4.471, 23.968], [6.497, 7.416, 21.188], [4.681, 5.873, 23.486], [9.927, 0.595, 25.445], [1.17, 0.629, 23.487], [4.676, 7.133, 25.068], [1.083, 7.507, 19.782], [9.857, 7.284, 21.574], [9.929, 8.286, 25.498], [8.177, 8.601, 23.684], [4.679, 8.6, 23.679], [9.926, 1.919, 21.624], [8.248, 1.969, 16.138], [4.675, 1.886, 25.071], [1.047, 2.212, 19.751], [8.37, 6.013, 17.843], [4.966, 2.327, 20.26], [4.941, 6.212, 21.324], [6.387, 10.347, 21.897], [1.171, 1.886, 25.069], [3.011, 7.126, 21.394], [1.171, 3.353, 23.678], [1.173, 7.136, 25.064], [2.89, 1.915, 21.493], [2.925, 9.856, 21.791], [9.858, 3.392, 20.233], [6.43, 0.595, 25.442], [4.674, 3.347, 23.676], [2.923, 5.844, 25.43], [9.927, 9.723, 23.971], [8.169, 5.879, 23.487], [2.922, 4.466, 23.965], [8.171, 3.352, 23.68], [1.165, 5.876, 23.484], [2.733, 0.871, 17.002], [4.812, 4.922, 19.742], [1.857, 2.193, 14.687], [9.91, 8.724, 20.004], [3.841, 7.016, 16.476], [2.924, 8.283, 25.496], [7.562, 2.365, 20.791], [4.578, 0.654, 21.348], [9.853, 4.724, 21.871], [6.424, 5.844, 25.444], [2.882, 5.762, 18.428], [6.424, 8.285, 25.501], [2.941, 8.616, 19.998], [6.43, 9.719, 23.973], [8.182, 0.628, 23.489], [6.643, 0.858, 16.148], [8.134, 6.153, 21.311], [6.422, 4.47, 23.97], [8.217, 9.552, 15.438], [9.922, 3.037, 25.498], [2.924, 0.594, 25.438], [8.176, 7.133, 25.072], [2.923, 3.035, 25.496], [4.672, 7.507, 19.343], [9.988, 9.905, 21.736], [1.176, 8.603, 23.674], [9.92, 5.845, 25.44], [2.927, 9.719, 23.971], [3.882, 6.894, 12.927], [6.052, 1.894, 17.842], [0.479, 10.091, 15.576], [8.62, 6.747, 14.897], [8.818, 2.518, 18.653], [4.121, 1.495, 12.813], [4.215, 4.398, 16.328], [5.448, 7.692, 12.001], [8.508, 4.987, 19.654], [2.987, 4.597, 13.924], [6.545, 3.015, 19.244], [8.088, 9.906, 19.877], [6.626, 6.95, 13.324], [1.676, 6.777, 17.046], [6.425, 9.874, 17.458], [1.354, 10.054, 19.798], [3.106, 3.041, 18.234], [4.639, 9.897, 19.797], [9.211, 4.413, 16.944], [8.42, 7.458, 19.454], [6.473, 4.912, 21.871], [6.687, 7.29, 17.676], [2.927, 3.599, 19.954], [2.955, 3.258, 15.572], [10.021, 9.872, 18.038], [4.927, 6.004, 17.73], [9.741, 8.545, 15.276], [0.89, 7.592, 15.103], [9.995, 7.168, 17.234], [1.091, 0.296, 17.516]]}, "structure_after_r2SCAN": {"cell_angstrom": [10.5, 10.5, 31.0], "elements": "O O Si O O O O Si Si O O Si O O O Si O O Si Si Si O O Si O O O Si O O Si Si O O O O O Si Si O O O Si Si O O Si O O Si O O O O O O O O O Si O Si Si O O O O Si Si O O Si O Hf O Hf O Hf Hf O O Hf Hf O O O O Hf O O O O O O O Hf O Hf O Hf O Hf O O Hf O O Hf O O O Hf O Hf O O O O O Hf O O O Hf O O O O Hf Hf O Hf Hf Hf O O O Hf O O O O O Hf O O O O O O O Te O O Te O O U O O O O O O O O U U O U U O O U", "tags": "011101000101001110010010000011001100010010101110111010100001101011110111112211121121222211222112111112122111222222221111121112121221121222211222111111111111111111111111111111", "positions_angstrom": [[2.293, 9.936, 7.475], [7.677, 0.609, 10.464], [2.897, 5.926, 12.499], [5.189, 2.606, 14.974], [10.026, 10.475, 7.68], [5.291, 6.126, 10.908], [7.614, 9.796, 6.371], [3.198, 8.731, 6.88], [0.568, 2.601, 8.948], [6.098, 3.302, 12.478], [9.346, 1.275, 5.583], [3.715, 1.219, 11.291], [1.461, 1.271, 8.956], [9.196, 4.045, 5.714], [6.677, 1.006, 13.867], [6.69, 6.05, 10.028], [7.418, 4.674, 10.546], [6.15, 9.936, 8.527], [1.002, 10.329, 8.374], [7.523, 3.907, 12.007], [3.392, 6.002, 7.757], [3.493, 7.612, 8.033], [8.079, 4.947, 13.125], [0.441, 7.893, 6.08], [5.853, 1.203, 6.565], [0.282, 7.858, 7.722], [1.754, 5.787, 7.823], [6.083, 5.442, 7.022], [9.34, 7.177, 12.522], [4.927, 0.32, 10.64], [0.398, 6.431, 8.532], [9.341, 2.633, 6.504], [7.29, 7.446, 10.582], [3.564, 2.57, 10.401], [2.081, 8.043, 5.808], [0.166, 2.857, 7.406], [4.703, 9.292, 6.399], [3.011, 4.025, 9.96], [6.062, 10.117, 6.91], [10.09, 9.16, 5.499], [1.721, 5.596, 16.068], [6.029, 2.026, 9.026], [9.636, 3.307, 16.709], [9.2, 10.286, 6.275], [0.885, 9.47, 9.727], [1.442, 3.798, 9.553], [0.933, 10.105, 11.213], [9.614, 5.577, 7.936], [10.138, 0.531, 11.55], [5.576, 2.095, 13.464], [9.692, 2.321, 9.731], [6.267, 6.156, 8.465], [0.671, 2.745, 16.548], [4.55, 5.86, 6.555], [2.349, 0.346, 11.469], [10.116, 6.56, 5.568], [7.469, 5.895, 6.249], [5.995, 3.833, 7.026], [8.076, 2.392, 7.483], [6.23, 0.571, 9.706], [2.524, 9.182, 17.334], [9.087, 5.544, 6.36], [8.982, 1.499, 10.926], [3.85, 4.76, 8.726], [0.704, 8.742, 12.081], [1.301, 6.266, 12.524], [3.0, 5.055, 11.152], [0.271, 7.183, 11.72], [6.465, 2.39, 7.508], [8.544, 2.658, 11.949], [0.27, 6.712, 10.136], [8.158, 6.515, 13.48], [1.266, 5.404, 19.498], [8.563, 1.307, 20.998], [5.0, 1.353, 23.055], [8.492, 2.615, 24.634], [3.212, 5.329, 21.285], [1.374, 6.845, 20.908], [1.496, 1.535, 20.906], [6.738, 3.766, 25.063], [6.87, 5.422, 16.97], [6.817, 9.361, 18.693], [10.238, 5.201, 23.531], [6.81, 8.091, 20.691], [4.999, 6.603, 23.049], [10.245, 1.325, 25.008], [1.488, 1.359, 23.05], [4.994, 7.863, 24.631], [1.402, 8.144, 19.306], [10.154, 7.973, 21.098], [10.247, 9.016, 25.061], [8.495, 9.331, 23.248], [4.996, 9.33, 23.242], [10.247, 2.596, 21.209], [8.631, 2.42, 15.799], [4.992, 2.615, 24.634], [1.392, 2.931, 19.391], [8.675, 6.572, 17.234], [5.323, 3.019, 19.922], [5.237, 6.884, 20.875], [6.716, 11.039, 21.466], [1.489, 2.616, 24.632], [3.313, 7.848, 20.976], [1.488, 4.083, 23.241], [1.491, 7.866, 24.628], [3.219, 2.61, 21.08], [3.224, 10.567, 21.342], [10.172, 4.063, 19.815], [6.748, 1.325, 25.005], [4.991, 4.077, 23.239], [3.241, 6.573, 24.993], [10.244, 10.453, 23.534], [8.487, 6.609, 23.05], [3.24, 5.196, 23.528], [8.489, 4.082, 23.243], [1.483, 6.606, 23.048], [3.042, 1.388, 16.508], [5.192, 5.548, 19.308], [2.115, 2.739, 14.303], [10.2, 9.38, 19.544], [4.084, 7.496, 16.065], [3.242, 9.013, 25.059], [7.905, 3.06, 20.399], [4.911, 1.305, 20.923], [10.154, 5.433, 21.431], [6.742, 6.574, 25.007], [3.203, 6.252, 18.09], [6.742, 9.015, 25.064], [3.266, 9.294, 19.56], [6.747, 10.449, 23.536], [8.5, 1.358, 23.052], [6.937, 1.437, 15.882], [8.455, 6.806, 20.823], [6.74, 5.2, 23.533], [8.664, 9.838, 14.813], [10.239, 3.767, 25.061], [3.242, 1.324, 25.001], [8.493, 7.863, 24.635], [3.241, 3.765, 25.059], [4.949, 8.103, 18.915], [10.324, 10.592, 21.285], [1.494, 9.333, 23.237], [10.238, 6.575, 25.003], [3.245, 10.449, 23.534], [3.768, 7.313, 12.515], [6.415, 2.4, 17.606], [0.85, 10.456, 15.119], [8.624, 6.966, 14.958], [9.246, 3.043, 18.288], [4.213, 1.562, 12.776], [4.437, 4.822, 16.106], [5.578, 7.775, 11.823], [8.827, 5.633, 19.169], [3.336, 5.024, 13.739], [6.859, 3.66, 18.89], [8.398, 10.534, 19.479], [6.645, 7.148, 13.279], [2.001, 7.304, 16.758], [6.849, 10.37, 17.034], [1.667, 10.727, 19.317], [3.447, 3.479, 17.939], [4.988, 10.517, 19.391], [9.549, 4.906, 16.554], [8.728, 8.107, 18.928], [6.79, 5.62, 21.426], [6.94, 7.82, 17.267], [3.215, 4.234, 19.574], [3.168, 3.692, 15.35], [10.307, 10.412, 17.561], [5.267, 6.53, 17.311], [10.132, 8.836, 14.738], [1.265, 7.918, 14.695], [10.334, 7.763, 16.767], [1.397, 0.757, 16.997]]}, "run_times": ["melt and quench of 2 cells with the learned potential PET-MAD, 64 runs (174 atoms): 2,227 to 6,177 s each on 4 vCPUs (AMD EPYC, Intel Xeon).", "r²SCAN relaxation, 127 runs (174 atoms): 573 to 6,241 s each on 16 vCPUs (AMD EPYC, Intel Xeon).", "HSE06 single point, 4 runs (174 atoms): 844 to 1,177 s each on 16 vCPUs (AMD EPYC)."]}